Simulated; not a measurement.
{"formula": "HfRu3Ga2", "space_group": "P-3m1", "property": "surface energy and work function", "of": {"face": "(1 1 -2 0)", "termination": "HfRu3Ga2, with HfRu3Ga2 at 2.19 Å beneath it as cut"}, "method": {"name": "r²SCAN on a slab", "program": "dft", "known_error": "In our r²SCAN tests, work functions were 0.2 eV too low on average and up to 0.7 (37 faces of 16 crystals), and five elements' mean surface energies within 21% of measurement; compounds' are untested."}, "notes": ["The surface stress is rough: in our test on one face of a metal, it went from 0.8 to 1.9 N/m with the mesh and the thickness.", "The cut breaks 20.0 Ru–Ga (2.62 to 2.70 Å), 15.0 Ru–Ru (3.01 to 3.22 Å), 10.0 Hf–Ga (3.03 Å) and 10.0 Hf–Ru (2.72 Å) bonds per nm², for the two new faces together.", "The slab is bare and stoichiometric. A learned potential (PET-OMat) chose its cut and starting positions, from which r²SCAN relaxed it. A reconstruction may have been missed, and no other thickness was tried.", "The values leave out spin–orbit coupling."], "structure": {"cell": {"a": 4.377, "c": 5.269}, "sites": [["Hf", "1a", 0, 0, 0], ["Ru", "1b", 0, 0, 0.5], ["Ru", "2d", "1/3", "2/3", 0.1894], ["Ga", "2d", "1/3", "2/3", 0.6825]], "relaxed_in": "r²SCAN", "starting_structure": "a calculated one from the Alexandria database", "slab": {"atoms": 30, "thickness_A": 10.9, "surface_cell": {"a": 5.27, "b": 7.58, "gamma": 90.0}}}, "values": {"surface_energy_J_per_m2": 2.18, "work_function_eV": 4.57, "tensile_surface_stress_averaged_over_directions_N_per_m": 3.5, "outer_atoms_move_out_from_slab_middle_A": {"Hf": -0.01, "Ru": {"least": -0.2, "greatest": -0.03}, "Ga": 0.03}}, "ground_state": {"method": "r²SCAN", "program": "dft", "energy_above_hull_meV_per_atom": 0, "magnetic_order": "none"}, "run_times": {"this_property": ["The learned potential PET-OMat, first guess at the structure, which DFT may not use (6 atoms): 8 s on 4 vCPUs (Intel Xeon).", "The learned potential PET-OMat, screening and relaxations of candidate slabs, 3 runs (at most 112 atoms): from 26 s (1 face) to 2.9 min (14 faces) on 16 vCPUs (AMD EPYC), summing to 3.8 min.", "r²SCAN relaxation in a fixed cell, 4 runs (cell with vacuum): from 24 s (18 atoms, 81 k-points, 6 steps) to 1.9 min (48 atoms, 35 k-points, 6 steps) on 16 vCPUs, summing to 3.5 min.", "r²SCAN relaxation in a fixed cell (36 atoms, 45 k-points, cell with vacuum, 8 steps): 5 s on one H100 GPU.", "r²SCAN single point, 6 runs: from 38 s (6 atoms, 13×13×13 k-mesh) to 3.2 min (24 atoms, 143 k-points, cell with vacuum) on 4 vCPUs, summing to 12 min.", "r²SCAN single point, 4 runs: from 19 s (18 atoms, 169 k-points, cell with vacuum) to 3.0 min (48 atoms, 77 k-points, cell with vacuum) on 16 vCPUs, summing to 5.1 min.", "Together these used 4.1 vCPU-hours and 5 s of an H100.", "These runs were for 5 cuts of its faces together."]}}